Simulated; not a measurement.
{"material": "Fm-3m Pd(111) on P6₃/mmc Ti₂GaC(0001)", "family": "joints between two conductors", "design": {"substrate": "Ti2GaC", "film": "Pd", "fit": 1}, "method": "One abrupt interface between two stoichiometric slabs in vacuum, at 0 K, with the film strained to the substrate. Indices are on the axes of each space group's standard setting. Each crystal was relaxed beforehand in r²SCAN+rVV10 in VASP. The learned potential PET-MAD ranked its faces and endings, and with D3 chose the arrangement, and but for magnetic metals and some other magnets set the film's thinning and inner displacements and each slab's far face, which DFT holds as they are. r²SCAN+rVV10 in our DFT code (PAW, 480 eV, dipole correction) relaxed up to 6 Å on each side of the interface, and the same atoms of each slab alone, for up to three pairs of endings. The values are those of the pair with the highest work of separation less the cost of its two cuts, which is the potential's less what the bare slabs gain in DFT.", "check_against_measurements": {"summary": "The works were compared with published values for 30 pairs. The 6 pairs of solid elements, whose values rest on estimated surface energies, were 0.27 J/m² off (root mean square), but the 24 of a metal on a carbide, nitride or boride, mostly measured as liquid drops and then raised by 28% (the median by which the solid metals' calculated surface energies exceed their liquids' measured surface tensions), were 1.3 J/m² too high on average, and their differences hardly beat predicting none (1.15 against 1.26 J/m²). The work functions of 41 faces, nearly all of elements, were 0.31 eV off, and 0.11 eV too low on average. Works between other compounds, and the distance, are unchecked. About a fifth of the library was added after this comparison: most of its magnets, ordered alloys and semimetals, every crystal of over 24 atoms, and those with Pr, Nd or a noble gas.", "properties": {"work of separation": {"bar": "missed, with an error in a change of 1.18 J/m², against a bar of 0.45 and 1.44 for predicting no change", "least_change_taken_as_resolved": "1.45 J/m²"}, "contact potential": {"bar": "missed, with an error in a change of 0.41 eV, against a bar of 0.30 and 0.82 for predicting no change", "least_change_taken_as_resolved": "0.45 eV"}}}, "warnings": ["Nothing tests how far the two crystals would react in time, or whether this interface could be grown. Other faces, endings or oxygen contents can give very different values."], "substrate": {"formula": "Ti2GaC", "space_group": "P6_3/mmc", "lattice_lengths_A": [3.064, 3.064, 13.316], "face": "(0001)", "cells_in_the_ending": 1, "outer_planes_before_relaxing": "Ti, C at 1.1 Å, Ti at 2.3 Å", "on_the_relaxed_bare_face": "each element's outermost atom lies at a depth of 0.0 Å for Ti, 1.1 Å for C and 4.5 Å for Ga", "bare_work_function_eV": 4.83}, "film": {"formula": "Pd", "space_group": "Fm-3m", "lattice_lengths_A": [3.897, 3.897, 3.897], "face": "(111)", "cells_in_the_ending": 1, "outer_planes_before_relaxing": "Pd, Pd at 2.3 Å", "note": "The lattice lengths are the unstrained crystal's, and the bare levels the strained film's.", "bare_work_function_eV": 5.38}, "fit": "9 cells of Pd(111) on 7 of Ti₂GaC(0001), with [01-1] along [5-4-10], in 56.9 Å² and 110 atoms; the film is strained by −1.9% and −1.9% in the plane and +2.1% along its normal", "values": {"work_of_separation_J_per_m2": 5.7, "shortest_distance_across_A": 2.37, "contact_potential_eV": 0.54}, "standard_errors": {}, "definitions": {"work_of_separation_J_per_m2": "The energy to part the interface into two relaxed slabs, with the film still strained.", "shortest_distance_across_A": "The shortest distance between an atom of the substrate and one of the film.", "contact_potential_eV": "The film's work function less the substrate's, on the bare faces that join."}, "search": ["the learned potential PET-MAD, with D3's dispersion, relaxed 32 placings of 2 pairs of endings, and has a work of separation of 5.92 J/m² for this one", "Ti₂GaC ends, before relaxing and in one cell of its face, in Ti, C at 1.1 Å, Ti at 2.3 Å"], "other_endings": ["in the same DFT with Ti₂GaC ending in Ga, Ti at 2.2 Å, which ranks 1.52 J/m² behind: contact potential +0.83 eV and work of separation 4.18 J/m², with a bare work function of 4.55 eV for Ti₂GaC and Pd–Ga nearest across (its joined cell's furthest atom, of Ga, moved 0.34 Å)"], "bonding": "shortest distance across 2.37 Å (Pd–Ti, the film's atom first); contacts within 1.17 times their covalent radii and 0.7 Å of both atoms' shortest: Pd–Ti 33.4 per nm² at 2.37–2.99 Å", "structure": {"cell_A": [[-1.532, 7.961, 0.0], [-6.129, -5.308, 0.0], [0.0, 0.0, 38.4]], "symbols": "Ga Ti C Ti Ga Ti C Ti Ga Ti C Ti Ga Ti C Ti Ga Ti C Ti Ga Ti C Ti Ga Ti C Ti Ga Ti C Ti Ga Ti C Ti Ga Ti C Ti Ga Ti C Ti Ga Ti C Ti Ga Ti C Ti Ga Ti C Ti Pd Pd Pd Pd Pd Pd Pd Pd Pd Pd Pd Pd Pd Pd Pd Pd Pd Pd Pd Pd Pd Pd Pd Pd Pd Pd Pd Pd Pd Pd Pd Pd Pd Pd Pd Pd Pd Pd Pd Pd Pd Pd Pd Pd Pd Pd Pd Pd Pd Pd Pd Pd Pd Pd", "substrate_atoms": 56, "positions_from_the_learned_potential_A": [[-4.6, -0.89, 6.85], [-3.07, -1.77, 8.98], [-4.6, -2.65, 10.13], [-4.6, -0.88, 11.28], [-3.06, -1.77, 13.43], [-4.59, -0.89, 15.6], [-4.57, -2.66, 16.74], [-3.02, -1.75, 17.89], [-6.13, 1.77, 6.85], [-4.6, 0.88, 8.98], [-6.13, -0.0, 10.13], [-6.13, 1.77, 11.28], [-4.6, 0.88, 13.43], [-6.14, 1.76, 15.6], [-6.12, -0.01, 16.76], [-4.6, 0.89, 17.87], [-3.06, 1.77, 6.85], [-1.53, 0.88, 8.98], [-3.07, -0.0, 10.13], [-3.07, 1.77, 11.28], [-1.53, 0.88, 13.43], [-3.06, 1.78, 15.6], [-3.06, 0.01, 16.76], [-1.52, 0.92, 17.89], [-4.6, 4.42, 6.85], [-3.07, 3.54, 8.98], [-4.6, 2.65, 10.13], [-4.6, 4.42, 11.28], [-3.06, 3.54, 13.43], [-4.6, 4.42, 15.59], [-4.61, 2.65, 16.75], [-3.09, 3.56, 17.89], [-6.13, -3.54, 6.85], [-6.13, 3.54, 8.98], [-0.0, -0.0, 10.13], [-6.13, -3.54, 11.28], [-6.13, 3.54, 13.43], [-6.13, -3.54, 15.58], [-0.02, -0.01, 16.74], [-6.17, 3.53, 17.89], [-1.53, 4.42, 6.85], [-6.13, -1.77, 8.98], [-1.53, 2.65, 10.13], [-1.53, 4.42, 11.28], [-6.13, -1.77, 13.43], [-1.52, 4.42, 15.59], [-1.53, 2.67, 16.74], [-6.1, -1.81, 17.89], [-1.53, -0.89, 6.85], [-1.53, 6.19, 8.98], [-3.07, 5.31, 10.13], [-1.53, -0.88, 11.28], [-1.53, 6.19, 13.43], [-1.53, -0.88, 15.59], [-3.06, 5.31, 16.71], [-1.54, 6.15, 17.89], [-6.62, 3.19, 31.55], [-0.49, 0.24, 29.25], [-2.03, -0.05, 26.97], [-6.63, 3.2, 24.7], [-0.5, 0.25, 22.38], [-7.07, 1.81, 20.09], [-1.52, 1.42, 31.55], [-3.05, 1.13, 29.25], [-4.58, 0.83, 26.97], [-1.51, 1.43, 24.7], [-3.03, 1.12, 22.44], [-2.05, -0.13, 20.08], [-4.07, 2.31, 31.55], [-5.6, 2.01, 29.25], [-7.14, 1.72, 26.97], [-4.07, 2.31, 24.71], [-5.6, 2.03, 22.45], [-4.58, 0.83, 20.25], [-5.6, -2.12, 31.55], [-1.01, 2.9, 29.25], [-2.54, 2.6, 26.97], [-5.61, -2.12, 24.7], [-1.0, 2.9, 22.38], [-6.12, -3.58, 20.02], [-2.03, 4.08, 31.55], [-3.56, 3.78, 29.25], [-5.09, 3.49, 26.97], [-2.03, 4.08, 24.7], [-3.53, 3.78, 22.4], [-2.5, 2.52, 20.08], [-4.58, 4.96, 31.55], [-4.58, -3.3, 29.25], [-6.12, -3.59, 26.97], [-4.58, 4.96, 24.7], [-4.58, -3.3, 22.39], [-5.0, 3.51, 20.09], [-6.11, 0.54, 31.55], [-1.52, 5.55, 29.25], [-3.05, 5.25, 26.97], [-6.12, 0.54, 24.71], [-1.53, 5.58, 22.41], [-6.69, -0.86, 20.1], [-2.54, 6.73, 31.55], [-2.54, -1.53, 29.25], [-4.07, -1.82, 26.97], [-2.54, 6.73, 24.7], [-2.55, -1.54, 22.4], [-3.05, 5.27, 20.05], [-3.56, -0.35, 31.55], [-5.09, -0.64, 29.25], [-6.63, -0.94, 26.97], [-3.56, -0.35, 24.71], [-5.11, -0.65, 22.45], [-4.17, -1.81, 20.09]], "relaxed_positions_A": [[-4.6, -0.89, 6.85], [-3.07, -1.77, 8.98], [-4.6, -2.65, 10.13], [-4.6, -0.88, 11.28], [-3.06, -1.77, 13.43], [-4.59, -0.88, 15.62], [-4.58, -2.66, 16.75], [-3.03, -1.76, 17.92], [-6.13, 1.77, 6.85], [-4.6, 0.88, 8.98], [-6.13, -0.0, 10.13], [-6.13, 1.77, 11.28], [-4.6, 0.88, 13.43], [-6.13, 1.77, 15.62], [-6.12, -0.01, 16.77], [-4.6, 0.9, 17.91], [-3.06, 1.77, 6.85], [-1.53, 0.88, 8.98], [-3.07, -0.0, 10.13], [-3.07, 1.77, 11.28], [-1.53, 0.88, 13.43], [-3.06, 1.78, 15.62], [-3.06, 0.01, 16.77], [-1.52, 0.92, 17.92], [-4.6, 4.42, 6.85], [-3.07, 3.54, 8.98], [-4.6, 2.65, 10.13], [-4.6, 4.42, 11.28], [-3.06, 3.54, 13.43], [-4.6, 4.42, 15.61], [-4.6, 2.66, 16.76], [-3.08, 3.56, 17.92], [-6.13, -3.54, 6.85], [-6.13, 3.54, 8.98], [-0.0, -0.0, 10.13], [-6.13, -3.54, 11.28], [-6.13, 3.54, 13.43], [-6.13, -3.54, 15.6], [-0.01, -0.01, 16.75], [-6.16, 3.54, 17.91], [-1.53, 4.42, 6.85], [-6.13, -1.77, 8.98], [-1.53, 2.65, 10.13], [-1.53, 4.42, 11.28], [-6.13, -1.77, 13.43], [-1.52, 4.42, 15.61], [-1.53, 2.67, 16.75], [-6.1, -1.8, 17.92], [-1.53, -0.89, 6.85], [-1.53, 6.19, 8.98], [-3.07, 5.31, 10.13], [-1.53, -0.88, 11.28], [-1.53, 6.19, 13.43], [-1.53, -0.88, 15.61], [-3.06, 5.31, 16.72], [-1.54, 6.17, 17.92], [-6.61, 3.21, 31.6], [-0.48, 0.25, 29.3], [-2.02, -0.04, 27.03], [-6.62, 3.22, 24.74], [-0.5, 0.24, 22.42], [-7.08, 1.77, 20.12], [-1.51, 1.44, 31.6], [-3.04, 1.14, 29.3], [-4.57, 0.84, 27.03], [-1.5, 1.45, 24.73], [-3.04, 1.11, 22.48], [-2.04, -0.12, 20.11], [-4.06, 2.32, 31.6], [-5.59, 2.02, 29.3], [-7.13, 1.73, 27.03], [-4.05, 2.34, 24.75], [-5.6, 2.02, 22.48], [-4.58, 0.8, 20.28], [-5.59, -2.1, 31.6], [-0.99, 2.91, 29.3], [-2.53, 2.61, 27.03], [-5.59, -2.1, 24.74], [-1.0, 2.89, 22.42], [-6.12, -3.6, 20.02], [-2.02, 4.09, 31.6], [-3.55, 3.79, 29.3], [-5.08, 3.5, 27.03], [-2.01, 4.1, 24.74], [-3.54, 3.78, 22.44], [-2.51, 2.52, 20.1], [-4.57, 4.97, 31.6], [-4.57, -3.28, 29.3], [-6.1, -3.58, 27.03], [-4.57, 4.98, 24.74], [-4.58, -3.32, 22.42], [-5.02, 3.48, 20.1], [-6.1, 0.55, 31.6], [-1.5, 5.56, 29.3], [-3.04, 5.27, 27.03], [-6.11, 0.57, 24.76], [-1.53, 5.57, 22.45], [-6.68, -0.9, 20.12], [-2.53, 6.74, 31.6], [-2.53, -1.52, 29.3], [-4.06, -1.81, 27.03], [-2.53, 6.76, 24.74], [-2.56, -1.55, 22.44], [-3.06, 5.25, 20.06], [-3.55, -0.33, 31.6], [-5.08, -0.63, 29.3], [-6.62, -0.92, 27.03], [-3.55, -0.32, 24.75], [-5.11, -0.66, 22.48], [-4.15, -1.83, 20.11]], "largest_force_eV_per_A": 0.011}, "run_times": ["structure search with the learned potential PET-MAD and D3 (110 atoms): 122 s on 16 vCPUs (AMD EPYC).", "r²SCAN+rVV10 relaxation of a slab in our DFT code, 5 runs (54 to 110 atoms): 26 to 233 s each on 16 vCPUs (AMD EPYC, Intel Xeon).", "r²SCAN+rVV10 single point of a slab in our DFT code, 2 runs (110 atoms): 218 to 515 s each on 60 vCPUs (AMD EPYC).", "r²SCAN+rVV10 single point of a slab in our DFT code, 3 runs (54 to 56 atoms): 27 to 112 s each on 16 vCPUs (AMD EPYC)."]}